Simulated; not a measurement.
{"formula": "Ba3Rh2Sn4", "space_group": "C2/m", "property": "Bader charges", "method": {"name": "r²SCAN, with Bader's analysis of the density", "program": "our DFT code", "known_error": "In our tests on over 100 crystals, our DFT code's and VASP's mean charges of an element differed by 0.01 e in the median, and by about 0.3 e at most, in perchlorates, where our DFT code's match a calculation with all the electrons."}, "notes": ["Sites are numbered by element in the order of the structure's list, and are given only where an element's atoms differ by 0.05 e or more.", "A Bader charge is not an oxidation state: in a salt it's usually smaller, and in an alloy it also counts how the atoms share the space.", "Our own script averages the atoms' charges, and gives any maximum of the density on a bond between two like atoms of a non-metal or metalloid to those atoms.", "Electrons between the atoms, as in an electride, count as an atom's unless the density has a maximum there.", "The values leave out spin–orbit coupling."], "structure": {"cell": {"a": 12.7, "b": 4.775, "c": 9.138, "beta": 101.91}, "sites": [["Ba", "2a", 0, 0, 0], ["Ba", "4i", 0.4005, 0, 0.3087], ["Rh", "4i", 0.2863, 0, 0.6236], ["Sn", "4i", 0.1292, 0, 0.3902], ["Sn", "4i", 0.2834, 0, 0.9141]], "relaxed_in": "r²SCAN", "starting_structure": "a calculated one from the Alexandria database"}, "values": {"mean_charges_e": {"Ba": 1.2, "Rh": -0.91, "Sn": -0.45}, "charges_of_unlike_sites_e": {"Ba1": 1.16, "Ba2": 1.22, "Sn1": -0.22, "Sn2": -0.67}, "mean_basin_volumes_Å3": {"Ba": 29.1, "Rh": 24.6, "Sn": 33.6}}, "ground_state": {"method": "r²SCAN", "program": "our DFT code", "energy_above_hull_meV_per_atom": 59, "magnetic_order": "none"}, "run_times": {"this_property": ["Our DFT code, r²SCAN single point with Bader charges (9 atoms, 384 k-points): 17 s on 16 vCPUs (AMD EPYC)."]}}